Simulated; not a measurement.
{"formula": "LaGaSn", "space_group": "P3m1", "property": "Mössbauer parameters", "of": {"nucleus": "119Sn"}, "method": {"name": "r²SCAN", "program": "dft", "known_error": "In our tests its isomer shifts missed 27 measured ones by 0.12 mm/s on average, and its splittings were typically a quarter off, and too large for tin(II)."}, "notes": ["The parameters are for atoms at rest. Velocities are for the γ ray of 23.87 keV. The splitting has the sign of eQVzz, for the excited level's tabulated quadrupole moment Q of −132 mb (Stone, IAEA, INDC(NDS)-0833, 2021).", "The isomer shift is against CaSnO₃ or SnO₂, from the density at the nucleus by a straight line that is fitted to the measured shifts of 27 sites. How well it ranks similar crystals hasn't been tested.", "Spin–orbit coupling is left out, which can move the gradients at and beside Sn. In our tests it moved some heavy elements' by next to nothing, and Bi's in Bi₂Se₃ by over half."], "structure": {"cell": {"a": 4.462, "c": 4.718}, "sites": [["La", "1a", 0, 0, 0], ["Ga", "1b", "1/3", "2/3", 0.362], ["Sn", "1c", "2/3", "1/3", 0.551]], "relaxed_in": "r²SCAN", "starting_structure": "a calculated one from the Alexandria database"}, "values": {"sites": {"Sn": {"isomer_shift_mm_per_s": 1.84, "quadrupole_splitting_mm_per_s": 0.53, "Vzz_1e21_V_per_m2": -6.38, "asymmetry": 0, "Vzz_axis": "along c"}}}, "ground_state": {"method": "r²SCAN", "program": "dft", "energy_above_hull_meV_per_atom": 0, "magnetic_order": "none"}, "notes_on_the_results": {"notes": ["By Löwdin's projections, Sn's valence shell holds 1.24 s and 2.82 p electrons, of which the p orbital along the axis of Vzz holds 1.02 electrons, and the two across it 0.90 each on average. These counts move charge from anions to cations, so they compare only between sites with like neighbours, and to about 0.03 electron. In our tests an imbalance of under 0.2 electron followed the gradient poorly. In a few test crystals an s electron was worth about +3.6 mm/s of shift, and a p electron −0.4."]}, "run_times": {"this_property": ["r²SCAN single point with electric field gradients (3 atoms, 14,112 k-points): 32 s on 16 vCPUs (AMD EPYC).", "r²SCAN single point with electric field gradients (3 atoms, 4,860 k-points): 38 s on 4 vCPUs (AMD EPYC).", "r²SCAN single point (3 atoms, 3,150 k-points): 29 s on 4 vCPUs (AMD EPYC).", "Together these used 13 vCPU-minutes."]}}